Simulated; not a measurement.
{"formula": "AgScS2", "space_group": "R3m", "property": "electric field gradients and quadrupole couplings", "method": {"name": "r²SCAN", "program": "dft", "known_error": "In our tests on 74 crystals, 83 quadrupole couplings of various elements lay typically 10% from the measured ones, and within 25% four times in five, though small ones can be far off."}, "notes": ["The gradients are for atoms at rest. Vzz is the tensor's principal value of largest size. A coupling is the size of eQVzz/h, for the isotope's tabulated quadrupole moment Q (Stone, IAEA, INDC(NDS)-0833, 2021). A site's number counts its element's sites in the structure's order.", "The remaining notes are on the crystal's structure and ground state.", "r²SCAN puts Cu's and Ag's filled d levels too high, so such a compound's gap is typically 0.6 to 1.1 eV too narrow, and can close."], "caution": "The crystal's structure or ground state is in some doubt; see the notes after the results.", "values": {"sites": {"Ag": {"Vzz_1e21_V_per_m2": -3.33, "asymmetry": 0.0}, "Sc": {"Vzz_1e21_V_per_m2": 0.27, "asymmetry": 0.0, "Vzz_axis": "along c", "isotope": "45Sc", "quadrupole_coupling_size_MHz": 1.44, "highest_NQR_line_MHz": 0.309}, "S1": {"Vzz_1e21_V_per_m2": 0.82, "asymmetry": 0.0, "isotope": "33S", "quadrupole_coupling_size_MHz": 1.37, "highest_NQR_line_MHz": 0.686}, "S2": {"Vzz_1e21_V_per_m2": 0.68, "asymmetry": 0.0, "isotope": "33S", "quadrupole_coupling_size_MHz": 1.14, "highest_NQR_line_MHz": 0.569}}}, "structure": {"cell": {"a": 3.721, "c": 19.568}, "sites": [["Ag", "3a", 0, 0, 0], ["Sc", "3a", 0, 0, 0.1671], ["S", "3a", 0, 0, 0.574], ["S", "3a", 0, 0, 0.7599]], "relaxed_in": "r²SCAN", "starting_structure": "a calculated one from the Alexandria database"}, "ground_state": {"method": "r²SCAN", "program": "dft", "energy_above_hull_meV_per_atom": 39, "magnetic_order": "none"}, "notes_on_the_results": {"notes": ["The remaining notes are on the crystal's structure and ground state.", "The crystal lies 39 meV per atom above another structure of this formula, one from Alexandria in space group C2."]}, "run_times": {"this_property": ["r²SCAN single point with electric field gradients (4 atoms, 500 k-points): 5 s on 4 vCPUs (AMD EPYC)."]}}